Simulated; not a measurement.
{"formula": "SbSe2", "space_group": "C2/m", "property": "point defect", "of": {"defect": "I on Se's site", "site": ["Se", "4i", 0.3463, 0, 0.3961]}, "method": {"name": "r²SCAN+rVV10 supercell at one k-point, searched from several starting structures in PBEsol, corrected for its size, and set against HSE06's band edges", "program": "VASP 6.6.1, with our DFT code for the band edges and the permittivity, and pydefect 0.10.1 for the correction"}, "notes": ["I₂ is taken as no richer than at 1000 K and 1 bar, and all else is at 0 K.", "The remaining notes are on the crystal's structure and ground state.", "Without spin–orbit coupling, a narrow gap in r²SCAN+rVV10 of a compound of Sb, Te, Hg or Tl can be too wide as well as too narrow."], "caution": "Some of these results are doubtful; see the notes after them.", "structure": {"cell": {"a": 11.287, "b": 4.031, "c": 7.951, "beta": 109.73}, "sites": [["Sb", "4i", 0.1056, 0, 0.3264], ["Se", "4i", 0.3463, 0, 0.3961], ["Se", "4i", 0.389, 0, 0.927]], "relaxed_in": "r²SCAN+rVV10", "starting_structure": "a calculated one from the Alexandria database"}, "values": {"host_band_gap_eV": 1.21, "stable_charges": [1, -1], "further_charges_may_be_stable": true, "transition_levels": [{"charges": "+1/-1", "above_valence_band_eV": 1.11, "below_conduction_band_eV": 0.1}], "formation_energy_with_fermi_level_at_valence_band_top_eV": {"+1": 0.87, "-1": 3.09}, "formation_energy_with_fermi_level_in_mid_gap_eV": 1.47, "growth_for_these_energies": {"favours_the_defect": "most", "chemical_potentials_from_elements_at_0_K_eV": {"I": -1.06, "Se": 0.0}, "in_equilibrium_with": ["the phases into which the crystal would decompose, in its place", "I₂ gas at 1000 K and 1 bar", "elemental Se"]}}, "ground_state": {"method": "r²SCAN+rVV10", "program": "our DFT code", "energy_above_hull_meV_per_atom": 10, "magnetic_order": "none"}, "notes_on_the_results": {"notes": ["Charges from +1 to −1 were calculated, in a supercell of 48 atoms whose images lie 11.3 Å apart. There, at one mean-value k-point, away from Γ, VASP relaxed twelve defect structures with PBEsol, and then, with r²SCAN+rVV10, the best at each charge that the defect held. A relaxation stops, often at its first step in the second functional, once it is predicted to gain under 4 meV more in the first or 8 meV in the second, and that gain is counted. One that runs out of steps may have up to 50 meV left. The size correction (after Kumagai and Oba) uses a static permittivity of 9 to over 200 by axis. Of two sites it is on the one that is lowest at a charge of +1, by 0.18 eV in PBEsol. Its other charges were started only there, and on another site its levels may differ.", "Aligned by the mean electrostatic potential, HSE06's valence-band top lies 0.18 eV below r²SCAN+rVV10's, and its conduction-band bottom 0.14 eV above r²SCAN+rVV10's, whose gap is 0.89 eV with the supercell's settings. These values leave out spin–orbit coupling, which narrows the ground state's gap by 0.07 eV. Unless it is said below, a deep level stays put while those edges move, so its depth changes by that edge's shift.", "The level (+1/−1) takes more than one electron at once, but there the charge 0 lies 0.10 eV higher by a hydrogen-like estimate, so near that a negative U isn't shown.", "At a charge of +1, it has 3 Sb at 2.88 to 3.31 Å and 2 Se at 3.40 to 3.45 Å, where Se had 3 Sb at 2.58 to 2.90 Å and 2 Se at 3.30 to 3.62 Å, and lies 0.3 Å off the site. At a charge of −1, it has 5 Sb at 3.18 to 3.65 Å and 4 Se at 3.34 to 3.75 Å, where Se had 5 Sb at 2.58 to 3.75 Å and 3 Se at 3.30 to 3.62 Å, and lies 0.3 Å off the site, and one Sb atom has moved 0.8 Å off its site.", "These energies put the crystal 9 meV per atom above its competing phases of other formulas, which is within the functional's error, so it is taken as level with them, which narrows the chemical potentials' range or fixes them.", "The level (+1/−1) lies so near the conduction-band bottom that the charge −1 may not be stable. Only the nearest neighbours are listed, so longer bonds may be left out.", "The remaining notes are on the crystal's structure and ground state.", "The crystal lies 10 meV per atom above another structure of this formula, one built by analogy with a form of BiSe₂, in space group C2/m too but with its atoms arranged differently."], "on_the_method": {"known_error": "Twenty donors' levels were 0.15 eV from measured ones on average, but the seven deeper than 0.1 eV were 0.4 off and the worst 1.4; formation energies were 0.5 eV off for Schottky and Frenkel pairs, nearly all in halides, and a like calculation of neutral oxygen vacancies was 0.8 eV off."}}, "run_times": {"this_property": ["Our DFT code, r²SCAN single point, 2 runs (6 atoms): 6 s (60 k-points) and 11 s (240 k-points) on 4 vCPUs (AMD EPYC).", "Our DFT code, r²SCAN single point with band energies, 5 runs (6 atoms, 60 k-points): from 6 s (bands at 11 k-points) to 11 s (bands at 114 k-points) on 4 vCPUs (AMD EPYC), summing to 42 s.", "Our DFT code, HSE06 single point with band energies (6 atoms, 108 k-points, bands at 7 k-points): 2.0 min on 16 vCPUs (AMD EPYC).", "Our DFT code, r²SCAN single point with band energies (6 atoms, 144 k-points, bands at 4 k-points): 7 s on 4 vCPUs (AMD EPYC).", "Our DFT code, r²SCAN DFPT Γ-point phonons, permittivity and Born charges with their ground state (6 atoms, 144 k-points, 450-point k-mesh for the density and further k-points of its own for the field's response): 95 s on 16 vCPUs (AMD EPYC).", "Our DFT code, r²SCAN DFPT Γ-point phonons with their ground state (6 atoms, 576 k-points): 47 s on 16 vCPUs (AMD EPYC).", "pydefect, finite-size charge corrections, 11 runs: 3 to 4 s each on 4 vCPUs (AMD EPYC), summing to 35 s.", "Its runs, timed or not, include those on the perfect crystal, and any on an element, but not those behind its hull of competing phases."]}}